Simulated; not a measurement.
{"formula": "YGaO3", "space_group": "P6_3cm", "property": "vacancy", "of": {"defect": "Ga vacancy", "charge": 0}, "method": {"name": "r²SCAN supercell, relaxed in a fixed cell", "program": "dft", "known_error": "In 25 pure metals the vacancy's energy was 0.3 eV from the measured one on average and up to 1.1 eV off, and five vacancies other than O's in compounds with a gap were 0.2 to 1.1 eV too low; no alloy or metallic compound was checked, and of magnetic compounds only two oxides, whose O vacancies were 0.3 and 0.9 eV too high."}, "notes": ["It is in a supercell of 90 atoms that repeats every 10.5 Å.", "In the compound the chemical potential of Ga is at most its element's, and wherever it is lower, the vacancy costs less by as much.", "Only the neutral defect was calculated, though in a crystal with a gap a charged one may cost less.", "The remaining notes are on the crystal's structure and ground state.", "A real form can lie above another if it is made at high pressure or temperature. DFT can also misrank two forms, as r²SCAN puts rutile above anatase, and hcp Co above bcc.", "The gap in r²SCAN is typically 20 to 30% too narrow, by our tests."], "caution": "The crystal's structure or ground state is in some doubt; see the notes after the results.", "structure": {"cell": {"a": 6.052, "c": 11.622}, "sites": [["Y", "2a", 0, 0, 0], ["Y", "4b", "1/3", "2/3", 0.0409], ["Ga", "6c", 0.3343, 0, 0.2743], ["O", "2a", 0, 0, 0.2957], ["O", "4b", "1/3", "2/3", 0.2566], ["O", "6c", 0.3071, 0, 0.1124], ["O", "6c", 0.3591, 0, 0.4353]], "relaxed_in": "r²SCAN", "starting_structure": "a calculated one from the Materials Project"}, "values": {"formation_energy_with_its_atom_put_in_its_element_eV": 8.57, "the_same_with_no_atom_moved_eV": 10.56, "element_as": "α-Ga (space group Cmce)", "change_of_net_moment_muB": 1.0}, "ground_state": {"method": "r²SCAN", "program": "dft", "energy_above_hull_meV_per_atom": 38, "magnetic_order": "none"}, "notes_on_the_results": {"notes": ["Relaxing moves the nearest atoms: 5 O by between 0.92 Å inwards and 0.41 Å outwards. That counts only the distance from the site, and the whole move is up to 1.45 Å. The distances that shorten by 0.4 Å or more, to under 3.6 Å, are 1 O–O from 2.84 to 1.34 Å, 1 O–Y from 3.30 to 2.84 Å, 1 O–Y from 4.50 to 3.43 Å, 1 O–Y from 4.81 to 3.47 Å, 1 Ga–O from 4.04 to 3.42 Å, 1 O–O from 3.49 to 2.89 Å and 1 more, which may include new bonds.", "The crystal's gap in r²SCAN is 3.68 eV, and the vacancy leaves 5.0 electrons in it, about 0.5 eV above the valence band, and 1.0 electrons in it, about 1.1 eV above the valence band, and 1.0 empty states in it, about 2.3 eV above the valence band. Further filled levels lie up to about 0.2 eV above the valence band.", "A learned potential (PET-OMat) gave DFT its first guess. It also pushed the atoms around this vacancy to look for other minima, and the lowest that it reached in that way led DFT to a higher form. Four further starting structures for DFT had a new bond between two of the vacancy's anions. One of those gave the lowest form. Also relaxed: the same site from a pushed guess, 0.03 eV higher (its largest move is O's 1.36 Å, its shortest new contact is O–O at 1.33 Å and its highest filled level lies about 0.7 eV above the valence band); the same site from a starting structure with bonded anions, 0.32 eV higher (its largest move is O's 1.42 Å, its shortest new contact is O–O at 1.33 Å and its highest filled level lies about 0.8 eV above the valence band); the same site from a starting structure with bonded anions, 0.36 eV higher (its largest move is O's 1.29 Å, its shortest new contact is O–O at 1.34 Å and its highest filled level lies about 0.9 eV above the valence band); the same site from its first guess, 1.11 eV higher.", "The remaining notes are on the crystal's structure and ground state.", "Another structure of this formula, one built by analogy in space group Pnma, lies 7 meV per atom below the crystal."]}, "run_times": {"this_property": ["The learned potential PET-OMat, relaxations of a supercell with a vacancy (89 atoms, 1 defect position): 43 s on 16 vCPUs (Intel Xeon).", "r²SCAN relaxation in a fixed cell, 15 runs (2×2×2 k-mesh): from 37 s (89 atoms, 6 steps) to 3.8 min (89 atoms, spin-polarised, 9 steps) on 16 vCPUs (AMD EPYC), summing to 25 min.", "r²SCAN single point, 20 runs (89 atoms, spin-polarised): from 39 s (2×2×2 k-mesh) to 4.8 min (3×3×3 k-mesh) on 16 vCPUs (AMD EPYC), summing to 27 min.", "r²SCAN single point, 2 runs (30 atoms): 14 s (24 k-points) and 28 s (81 k-points) on 4 vCPUs (AMD EPYC).", "Together these used 14 vCPU-hours.", "Its runs, timed or not, include those on the perfect crystal, but not any shared ones behind its element's energy."]}}